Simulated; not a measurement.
{"formula": "MnNiSb2", "space_group": "P-3m1", "property": "plasma frequency and Fermi velocity", "method": {"name": "r²SCAN", "program": "The DFT code and BoltzTraP2 26.3.1", "known_error": "In our tests on 28 metals, its plasma frequencies missed the measured ones by 13% in the median and were mostly too high, most of all in the magnets Fe and FeSn, at 1.7 and 2.6 times the measured."}, "notes": ["BoltzTraP2 interpolated the bands from 362 irreducible k-points. The sums over the Fermi surface are at 300 K, without spin–orbit coupling. The plasma frequency is Drude's, unscreened. All electrons are taken to have one mean free path λ, which isn't calculated. Correlations that make electrons heavier are left out.", "These are the figures of the magnetic order that is given, and can change much with that order.", "The remaining notes are on the crystal's structure and ground state.", "r²SCAN can give a metal moments that are too large, or that the real one lacks, and can choose the wrong order."], "values": {"plasma_frequency_eV": 4.37, "rms_fermi_velocity_1e5_m_per_s": 5.02, "resistivity_times_mean_free_path_1e-16_ohm_m2": 14.1, "lowest_plasma_frequency_eV": 3.87, "highest_plasma_frequency_eV": 4.6, "resistivity_times_mean_free_path_along_best_axis_1e-16_ohm_m2": 13.0, "resistivity_times_mean_free_path_along_worst_axis_1e-16_ohm_m2": 17.0}, "structure": {"cell": {"a": 4.053, "c": 5.421}, "sites": [["Mn", "1a", 0, 0, 0], ["Ni", "1b", 0, 0, 0.5], ["Sb", "2d", "1/3", "2/3", 0.2776]], "relaxed_in": "r²SCAN", "starting_structure": "a calculated one from the Materials Project"}, "ground_state": {"method": "r²SCAN", "program": "dft", "energy_above_hull_meV_per_atom": 74, "magnetic_order": "antiferromagnetic"}, "notes_on_the_results": {"notes": ["The plasma frequency is 4.60 eV in the ab plane and 3.87 along c, with a root mean square of 4.37. On their own k-mesh, these sums have 0.56 states per eV and atom at the Fermi level.", "The resistivity times λ is 13.0 × 10⁻¹⁶ Ω m² in the ab plane and 17.0 along c, with a harmonic mean of 14.1."]}, "run_times": {"this_property": ["r²SCAN single point with band energies, 5 runs (8 atoms, 576 k-points, spin-polarised): from 13 s (bands at 162 k-points) to 30 s (bands at 320 k-points) on 16 vCPUs (AMD EPYC), summing to 1.8 min.", "BoltzTraP2, band interpolation and Boltzmann transport, 3 runs (8 atoms, 14 bands): from 8 s (69 irreducible k-points) to 8 s (362 irreducible k-points) on 4 vCPUs (AMD EPYC), summing to 24 s.", "Together these used 31 vCPU-minutes."]}}